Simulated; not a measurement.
{"material": "amorphous SiO₂/largely crystalline HfO₂ with an oxide layer of 75% Zr and 25% Mg", "family": "dipole layers between amorphous silica and largely crystalline hafnia", "design": {"dopant": "Mg", "codopant": "Zr", "share": 75}, "added_cations_1e14_per_cm2": {"Mg": 1.81, "Zr": 5.44}, "method": "Learned potentials made this structure. NEP89 quenched the two films, and PET-MAD relaxed them, and then, with every mass set to 25 u, melted the middle of the stack at 5000 K, held it at 3200 K for 4.5 ps, cooled it to 1400 K in 9 ps and then to 100 K, and relaxed it. r²SCAN at 500 eV (PAW, Γ point, dipole correction) then relaxed it for up to 12 steps, towards 0.12 eV/Å. Atoms tagged 0 stayed where the potentials put them, and those tagged 2 moved as one body. The undoped stacks' and crystalline oxides' values were calculated beforehand in the DFT code, with the same PAW files. A threshold shift is the vacuum step of a blank, which is the same stack with a layer of HfO₂, less this stack's.", "check_against_measurements": "This method missed its check: for six elements, differences between mean shifts were 0.32 V off, where 0.25 was allowed and predicting no change gives 0.44. That supports a large change's direction, and not its size. The other quantities are unchecked. No measured shift was compared for Zr.", "limits": "There is no silicon channel, gate metal or fixed charge, and the layer was put at the interface by hand. The potentials have no explicit long-range electrostatics. PET-MAD's energies favour large dipoles more than r²SCAN's do, so it probably exaggerates differences between layers. The slab's free faces can set its gap. The melt's height is fixed by an assumed volume for each oxide, which the added thickness mostly repeats.", "note": "This is one small glass. Its step scatters from glass to glass by 0.6 to 1.2 V, depending on the layer, so only the mean of many is a prediction. A state's shares are as the DFT code divides it among the atoms, and another division would give other shares.", "zero_of_the_shifts": "The blank only adds HfO₂ to HfO₂, which should shift nothing, yet its vacuum step lies 0.26 ± 0.05 V from that of the stack with no layer, for an unknown cause. So the zero of these shifts is unsure by about that much, and those from the blank were mostly more negative than the measured ones. This layer's mean shift is negative from the blank and positive from the stack with no layer, so the calculation doesn't show which way it moves a threshold.", "threshold_shift_of_all_cells_V": {"mean": -0.092, "standard_error": 0.061, "cells": 128, "mean_from_the_stack_with_no_layer": 0.173}, "r2SCAN": {"vacuum_step_hafnia_less_silica_eV": -2.275, "slab_gap_eV": 3.751, "highest_filled_state_shares": {"O": 0.95, "Si": 0.03, "Hf": 0.0, "Mg": 0.02, "Zr": 0.0}, "lowest_empty_state_shares": {"O": 0.35, "Si": 0.01, "Hf": 0.08, "Mg": 0.0, "Zr": 0.56}, "threshold_shift_V": 0.417, "largest_force_left_eV_per_angstrom": 0.083, "dopants": {"Mg": {"effective_coordination_number": 4.04, "oxygen_bond_angstrom": 1.995, "share_of_its_oxygens_on_Si": 0.56, "share_of_its_oxygens_on_Hf": 0.44}, "Zr": {"effective_coordination_number": 5.0, "oxygen_bond_angstrom": 2.065, "share_of_its_oxygens_on_Si": 0.4, "share_of_its_oxygens_on_Hf": 0.56}}, "Si_O_Si_bridges": 42, "oxygens_on_one_Si": 12, "O_O_bonds": 0}, "structure_from_the_learned_potentials": {"cell_angstrom": [10.5, 10.5, 29.0], "elements": "O O Si O Si O O O O O Si Si O O O O O O O Si O O Si O O O O O Si O O O O Si O Si O Si O O Si O O O Si O O O Si O Si Si Si Si Si O O O O O O O O O Si Si Si Si O Si O Si Hf O O O Hf Hf O O O O O O Hf Hf O O O O O O O O O O O O O O O Hf Hf O O Hf Hf O O Hf Hf O O O Hf O O Hf Hf Hf O Hf O O O O O Hf O O Hf Hf O Hf O O O O Hf Hf O O Hf Hf Mg Zr O O O O O O O O Zr O O Mg Zr O Zr O Zr O O Zr", "tags": "0001001101111000001110110011010100000101011001001011111111001111100000001122122121212221211112212222221121111222212211221121211222112111121211121111111111111111111111", "positions_angstrom": [[3.497, 2.172, 6.313], [4.709, 10.22, 8.64], [0.591, 2.062, 8.674], [7.557, 2.605, 9.525], [2.102, 1.363, 6.323], [1.678, 7.81, 5.215], [0.606, 2.12, 10.338], [3.326, 3.724, 11.871], [9.574, 1.588, 8.331], [8.582, 0.291, 10.454], [6.835, 4.024, 9.795], [9.079, 5.199, 11.508], [5.481, 3.778, 10.613], [1.025, 2.388, 5.657], [9.637, 4.157, 6.406], [4.038, 8.484, 5.867], [7.383, 0.137, 8.282], [5.687, 0.768, 6.473], [4.443, 9.881, 12.818], [4.486, 4.745, 11.421], [9.961, 6.082, 10.441], [10.448, 8.305, 8.948], [4.533, 1.002, 9.637], [7.665, 5.022, 10.755], [1.365, 6.654, 7.595], [8.922, 6.267, 8.026], [8.206, 8.066, 10.018], [2.374, 7.915, 9.865], [2.509, 8.99, 5.973], [1.608, 9.921, 13.223], [2.26, 10.498, 5.448], [3.139, 1.078, 10.355], [4.19, 7.248, 8.243], [8.236, 1.189, 9.15], [9.948, 6.637, 5.68], [6.011, 10.142, 7.614], [7.526, 5.428, 5.986], [3.935, 7.421, 9.846], [5.747, 3.474, 6.387], [5.759, 3.341, 15.21], [4.978, 2.168, 6.927], [9.726, 9.041, 11.956], [9.547, 3.66, 11.78], [4.911, 2.234, 8.57], [9.001, 5.64, 6.534], [4.918, 8.399, 10.68], [5.216, 6.1, 6.347], [1.629, 1.094, 7.871], [0.099, 2.425, 11.871], [0.963, 3.523, 8.034], [5.489, 9.631, 11.627], [9.366, 7.136, 9.332], [6.923, 2.668, 16.089], [2.753, 3.127, 13.246], [8.387, 9.307, 11.066], [3.963, 5.937, 10.477], [5.138, 5.378, 12.747], [1.175, 3.026, 12.935], [6.573, 4.87, 8.44], [2.074, 9.091, 7.525], [9.81, 9.247, 14.407], [5.662, 0.538, 10.774], [10.116, 1.042, 12.635], [3.226, 1.628, 13.668], [10.49, 9.981, 13.086], [6.244, 4.941, 6.833], [4.938, 7.596, 6.875], [1.471, 7.997, 8.521], [6.199, 8.6, 7.147], [1.042, 6.544, 5.996], [1.518, 5.007, 5.712], [0.704, 3.779, 6.432], [9.926, 9.227, 19.607], [4.665, 2.777, 19.715], [6.334, 6.588, 21.97], [9.834, 4.064, 21.78], [6.442, 4.116, 19.579], [8.084, 5.472, 22.262], [8.08, 9.351, 23.716], [8.022, 2.681, 19.845], [6.334, 4.063, 21.778], [8.103, 5.147, 20.213], [2.834, 6.587, 21.972], [7.972, 8.665, 16.196], [4.583, 5.473, 22.262], [1.082, 0.225, 22.248], [8.087, 6.912, 23.782], [9.862, 0.183, 17.97], [9.833, 1.344, 21.962], [2.779, 7.78, 18.1], [8.062, 8.042, 19.388], [3.044, 2.75, 17.705], [4.685, 5.287, 20.032], [4.581, 9.352, 23.72], [4.584, 6.912, 23.785], [1.011, 5.222, 20.094], [6.331, 9.315, 21.766], [4.582, 4.098, 23.731], [9.834, 6.59, 21.96], [4.581, 1.656, 23.777], [9.834, 9.318, 21.764], [6.334, 8.062, 23.353], [4.558, 6.58, 18.33], [4.589, 10.498, 20.076], [2.834, 9.313, 21.766], [8.026, 7.091, 17.597], [9.763, 3.925, 19.703], [1.126, 2.724, 19.467], [9.666, 5.366, 18.198], [1.082, 5.472, 22.261], [9.834, 8.06, 23.347], [1.084, 4.099, 23.733], [1.083, 1.656, 23.779], [10.129, 8.007, 17.789], [2.834, 8.061, 23.353], [2.833, 1.339, 21.961], [5.989, 8.105, 17.709], [4.49, 1.284, 18.347], [9.834, 2.806, 23.36], [6.333, 2.805, 23.358], [2.734, 0.299, 18.38], [1.121, 1.537, 17.673], [8.082, 4.098, 23.734], [9.626, 2.738, 17.889], [2.832, 4.063, 21.777], [4.604, 7.978, 19.858], [1.126, 5.628, 16.45], [4.582, 0.223, 22.246], [1.079, 6.911, 23.782], [6.333, 1.34, 21.964], [8.11, 1.303, 18.405], [2.847, 3.789, 19.704], [8.083, 1.656, 23.781], [2.753, 9.189, 19.659], [1.012, 10.423, 20.148], [6.529, 5.64, 18.124], [1.026, 7.945, 19.944], [1.082, 9.351, 23.719], [1.083, 6.587, 18.437], [8.083, 0.226, 22.247], [6.53, 2.772, 17.744], [8.15, 0.001, 20.046], [6.275, 9.11, 19.68], [2.833, 2.805, 23.356], [10.146, 9.489, 16.328], [8.478, 7.357, 14.328], [8.954, 6.066, 12.883], [0.993, 3.017, 16.196], [9.041, 6.248, 15.852], [3.176, 4.187, 14.425], [2.823, 5.257, 18.336], [4.512, 8.986, 15.36], [4.276, 5.746, 16.324], [6.657, 6.744, 14.69], [9.889, 4.33, 16.426], [7.362, 1.079, 16.105], [4.568, 0.78, 16.321], [2.902, 0.328, 12.044], [2.657, 4.362, 16.383], [7.055, 9.238, 12.055], [5.358, 5.242, 14.673], [1.486, 0.139, 16.085], [3.191, 10.445, 14.933], [8.231, 3.546, 15.702], [6.31, 0.102, 18.232], [6.082, 9.688, 16.276]]}, "structure_after_r2SCAN": {"cell_angstrom": [10.5, 10.5, 29.0], "elements": "O O Si O Si O O O O O Si Si O O O O O O O Si O O Si O O O O O Si O O O O Si O Si O Si O O Si O O O Si O O O Si O Si Si Si Si Si O O O O O O O O O Si Si Si Si O Si O Si Hf O O O Hf Hf O O O O O O Hf Hf O O O O O O O O O O O O O O O Hf Hf O O Hf Hf O O Hf Hf O O O Hf O O Hf Hf Hf O Hf O O O O O Hf O O Hf Hf O Hf O O O O Hf Hf O O Hf Hf Mg Zr O O O O O O O O Zr O O Mg Zr O Zr O Zr O O Zr", "tags": "0001001101111000001110110011010100000101011001001011111111001111100000001122122121212221211112212222221121111222212211221121211222112111121211121111111111111111111111", "positions_angstrom": [[3.497, 2.172, 6.313], [4.709, 10.22, 8.64], [0.591, 2.062, 8.674], [7.563, 2.606, 9.537], [2.102, 1.363, 6.323], [1.678, 7.81, 5.215], [0.602, 2.143, 10.333], [3.291, 3.755, 11.781], [9.574, 1.588, 8.331], [8.563, 0.294, 10.457], [6.839, 4.026, 9.789], [9.062, 5.24, 11.486], [5.485, 3.776, 10.606], [1.025, 2.388, 5.657], [9.637, 4.157, 6.406], [4.038, 8.484, 5.867], [7.383, 0.137, 8.282], [5.687, 0.768, 6.473], [4.434, 9.899, 12.796], [4.455, 4.764, 11.335], [9.963, 6.101, 10.426], [10.448, 8.305, 8.948], [4.536, 1.007, 9.622], [7.652, 5.046, 10.74], [1.365, 6.654, 7.595], [8.922, 6.267, 8.026], [8.187, 8.066, 9.994], [2.373, 7.949, 9.869], [2.509, 8.99, 5.973], [1.59, 9.979, 13.151], [2.26, 10.498, 5.448], [3.139, 1.115, 10.317], [4.19, 7.248, 8.243], [8.236, 1.189, 9.15], [9.948, 6.637, 5.68], [6.011, 10.142, 7.614], [7.526, 5.428, 5.986], [3.921, 7.427, 9.829], [5.747, 3.474, 6.387], [5.738, 3.546, 15.025], [4.978, 2.168, 6.927], [9.713, 9.05, 11.921], [9.532, 3.711, 11.778], [4.911, 2.234, 8.57], [9.001, 5.64, 6.534], [4.917, 8.373, 10.69], [5.216, 6.1, 6.347], [1.629, 1.094, 7.871], [0.079, 2.48, 11.845], [0.963, 3.523, 8.034], [5.479, 9.622, 11.613], [9.362, 7.144, 9.314], [6.91, 2.889, 15.894], [2.736, 3.187, 13.167], [8.368, 9.305, 11.032], [3.904, 5.917, 10.38], [5.099, 5.487, 12.62], [1.154, 3.072, 12.905], [6.573, 4.87, 8.44], [2.074, 9.091, 7.525], [9.784, 9.371, 14.324], [5.657, 0.528, 10.766], [10.079, 1.097, 12.592], [3.231, 1.69, 13.556], [10.479, 10.052, 13.004], [6.244, 4.941, 6.833], [4.938, 7.596, 6.875], [1.471, 7.997, 8.521], [6.199, 8.6, 7.147], [1.042, 6.544, 5.996], [1.518, 5.007, 5.712], [0.704, 3.779, 6.432], [9.882, 9.484, 19.423], [4.646, 3.044, 19.517], [6.299, 6.867, 21.768], [9.799, 4.344, 21.578], [6.408, 4.378, 19.381], [8.049, 5.751, 22.06], [8.045, 9.63, 23.514], [7.979, 2.95, 19.654], [6.299, 4.342, 21.576], [8.063, 5.426, 20.009], [2.798, 6.866, 21.77], [7.924, 8.893, 16.037], [4.548, 5.752, 22.06], [1.047, 0.504, 22.046], [8.052, 7.192, 23.58], [9.812, 0.432, 17.798], [9.798, 1.623, 21.76], [2.733, 8.038, 17.905], [8.026, 8.31, 19.22], [3.023, 3.0, 17.529], [4.647, 5.558, 19.836], [4.546, 9.631, 23.518], [4.549, 7.191, 23.583], [0.972, 5.493, 19.905], [6.296, 9.594, 21.565], [4.547, 4.378, 23.529], [9.799, 6.869, 21.758], [4.546, 1.936, 23.575], [9.799, 9.597, 21.563], [6.299, 8.341, 23.151], [4.509, 6.838, 18.129], [4.567, 10.768, 19.882], [2.798, 9.592, 21.564], [7.984, 7.324, 17.432], [9.728, 4.183, 19.507], [1.097, 2.998, 19.284], [9.64, 5.612, 18.018], [1.047, 5.752, 22.059], [9.799, 8.339, 23.145], [1.049, 4.378, 23.531], [1.048, 1.935, 23.577], [10.078, 8.249, 17.627], [2.798, 8.34, 23.151], [2.798, 1.618, 21.759], [5.965, 8.342, 17.56], [4.47, 1.542, 18.149], [9.798, 3.085, 23.158], [6.298, 3.084, 23.157], [2.714, 0.56, 18.205], [1.078, 1.782, 17.501], [8.047, 4.377, 23.533], [9.592, 2.985, 17.713], [2.797, 4.342, 21.575], [4.552, 8.242, 19.669], [1.081, 5.884, 16.267], [4.547, 0.502, 22.044], [1.044, 7.19, 23.58], [6.298, 1.619, 21.762], [8.073, 1.562, 18.22], [2.823, 4.044, 19.51], [8.048, 1.935, 23.579], [2.716, 9.445, 19.462], [0.967, 10.704, 19.943], [6.48, 5.877, 17.917], [0.996, 8.216, 19.754], [1.047, 9.63, 23.517], [1.04, 6.84, 18.248], [8.048, 0.505, 22.045], [6.501, 3.011, 17.544], [8.112, 0.273, 19.863], [6.234, 9.364, 19.492], [2.798, 3.084, 23.154], [10.081, 9.716, 16.2], [8.446, 7.558, 14.152], [8.928, 6.138, 12.837], [0.957, 3.265, 16.041], [8.982, 6.481, 15.712], [3.157, 4.282, 14.304], [2.779, 5.514, 18.155], [4.449, 9.12, 15.336], [4.222, 5.982, 16.141], [6.617, 6.972, 14.536], [9.847, 4.578, 16.236], [7.347, 1.304, 15.931], [4.531, 0.981, 16.142], [2.905, 0.344, 11.977], [2.605, 4.607, 16.211], [7.053, 9.225, 12.051], [5.345, 5.452, 14.529], [1.42, 0.357, 15.964], [3.138, 10.556, 14.85], [8.21, 3.773, 15.499], [6.284, 0.345, 18.046], [6.061, 9.905, 16.111]]}, "run_times": ["melt and quench of 2 cells with the learned potential PET-MAD, 64 runs (166 atoms): 2,265 to 5,915 s each on 4 vCPUs (AMD EPYC, Intel Xeon).", "r²SCAN relaxation, 128 runs (166 atoms): 116 to 1,186 s each on 16 vCPUs (AMD EPYC, Intel Xeon).", "HSE06 single point, 4 runs (166 atoms): 663 to 795 s each on 16 vCPUs (AMD EPYC, Intel Xeon)."]}